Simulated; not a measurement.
{"property": "how strain changes a hop's barrier", "host": "bixbyite Y2O3", "formula": "Y2O3", "defect": "an interstitial As", "symbol": "As_i", "method": "Plane-wave PAW DFT, in a supercell of 160 sites with one k-point away from Γ, Gaussian smearing of 0.01 eV and no symmetry, at 0 K and without vibrations, dispersion or spin–orbit coupling. The starts are the lowest form and the highest saddle of the lowest path for long-range travel that a search with elastic bands had found in r²SCAN, without strain and with an older build. r²SCAN relaxed the atoms to 0.005 eV/Å without strain, and to 0.01 at each strain of the series. The saddle, to twice those forces, came from a minimum-mode search that tested its curvature and order once but not its ends, and was mostly followed by relaxations across that mode and our own Newton steps along it. HSE06 and PBEsol each moved the atoms again, without strain. Each method has its own lattice and elastic constants, and its cutoff's middle is 570 eV in r²SCAN, 510 eV in HSE06 and 510 eV in PBEsol. Each relaxed cell was searched for lower electronic states. A strained one starts from the unstrained structure and magnetic order, so another form may come lower under strain. Dipoles come from the stress less the perfect supercell's, averaged over the defect's own symmetry. Charged formation energies have Kumagai and Oba's correction, with r²SCAN's static permittivity and its slope in the strain. Their dipoles take the band edge's own slope, in place of the program's estimated offset. A barrier is a plain difference of energies.", "known_error": "This kind missed its check against measurements. The main methods missed five measured migration volumes, all small, by 93% of their mean size on average. Only one was in a host with a gap, germanium, where r²SCAN has the right sign but over twice the size. No saddle's anisotropy was checked. A migration volume can depend on the supercell's size, mostly in oxides and Ge. In r²SCAN a larger supercell changed 13 of 77 migration volumes by over 10% and 0.5 Å³, with a median of 19% among those. Ten of them were among the 32 in oxides, and two among the five in Ge.", "definitions": "Strain and stress are positive in tension. The conventional cell's a lies along x and its b in the plane of x and y, and tensors are listed as xx, yy, zz, yz, xz and xy. The elastic dipole is minus the formation energy's slope in the strain, with the atoms' chemical potentials fixed. The relaxation volume is that energy's slope in the pressure, where 1 Å³ is 6.24 meV/GPa. It's the crystal's change of volume at a fixed number of sites. An atom's listed neighbours are only its nearest, and may leave out bonds that are over about a tenth longer. A charged defect's values depend on where its electrons go, and have the Fermi level tied to the valence band's top unless they name the conduction band. Where a strain splits either edge, dipoles and slopes take its mean. The barrier is the saddle's energy over the lowest form's, which needn't lie beside it, and leaves out the defect's formation. The migration dipole is the saddle's less the mean over the lowest form's orientations, and a positive migration volume means that pressure raises the barrier. Under biaxial strain the crystal is a film on the named plane with a free face, and under uniaxial stress a bar along the named direction with free sides, both by linear elasticity. Slopes are for the printed orientation under each equivalent plane or direction. The series takes at each sign the one that lowers the energy most, as if the defect could turn, and does so for the form and the saddle separately, so it gives the easiest copy of this hop, which needn't be enough for long-range travel. The barrier's slopes hold only while a strain splits the lowest form's orientations by less than kT.", "notes": ["Another form lay within 0.15 eV of the lowest, and could fall below it under strain.", "This charge needn't be the stable one at a given Fermi level.", "At a volume change of +1.5% in r²SCAN, the lowest form may have changed its form, as an atom moved 0.33 Å."], "host_crystal": {"space_group": "Ia-3", "a_b_c_Å": {"r²SCAN": [10.609, 10.609, 10.609], "HSE06": [10.587, 10.587, 10.587], "PBEsol": [10.544, 10.544, 10.544]}, "volume_per_atom_Å3": {"r²SCAN": 14.93, "HSE06": 14.83, "PBEsol": 14.65}, "bulk_modulus_GPa": {"r²SCAN": 149, "HSE06": 149, "PBEsol": 149}, "elastic_constants_in_r²SCAN_GPa": {"C11": 223, "C12": 112, "C44": 75}, "band_gap_eV": {"r²SCAN": 4.67, "HSE06": 5.69, "PBEsol": 4.12}, "gap_under_pressure_meV_per_GPa": {"r²SCAN": 27.2, "HSE06": 28.9, "PBEsol": 25.6}}, "lowest_form": {"charge": -1, "net_spin_μB": 0, "structure_in_r²SCAN": {"point_group_within_0.1_Å": "1", "in_words": "One As lies between the sites, with 2 O at 1.99 to 2.09 Å, 1 Y at 2.54 Å and 3 Y at 2.80 to 2.87 Å. One O has 1 As at 1.99 Å and 3 Y at 2.14 to 2.21 Å, and lies 0.65 Å from a site of O, which in the perfect crystal has 4 neighbours at a mean 2.28 Å. The host's other largest moves are Y by 0.51 Å and O by 0.33 Å.", "nearest_atoms_Å": ["O 0.67 -0.05 -0.73", "As -0.67 0.05 0.73", "O -2.06 -0.39 2.22", "Y 1.56 -1.62 -1.89", "Y 1.95 1.13 0.54", "Y -0.82 1.11 -1.86", "Y -0.86 -2.47 0.91", "Y -0.72 1.02 3.44"]}, "Bader_charges_and_volumes_in_r²SCAN": "As -0.56 e and 24.0 Å³; O -1.36 e and 12.3 Å³; the perfect host's O -1.47 e and 16.2 Å³; the perfect host's Y +2.21 e and 12.9 Å³", "elastic_dipole_eV": {"r²SCAN": [21.3, 26.4, 23.3, -2.6, -2.0, 2.8], "HSE06": [21.5, 26.8, 23.7, -1.9, -2.2, 2.0], "PBEsol": [20.7, 25.0, 22.5, -2.3, -2.0, 2.5]}, "relaxation_volume_Å3": {"r²SCAN": 25.5, "HSE06": 25.8, "PBEsol": 24.6}, "relaxation_volume_with_the_Fermi_level_at_the_conduction_band_Å3": {"r²SCAN": 21.1, "HSE06": 21.2, "PBEsol": 20.5}}, "saddle": {"charge": -1, "net_spin_μB": 0, "structure_in_r²SCAN": {"point_group_within_0.1_Å": "1", "in_words": "One As lies between the sites, with 1 O at 1.91 Å, 1 Y at 2.54 Å and 2 Y at 2.70 to 2.76 Å. One O lies between the sites, with 1 As at 1.91 Å, 2 Y at 2.19 to 2.25 Å and 1 Y at 2.43 Å. A site of O, which in the perfect crystal has 4 neighbours at a mean 2.28 Å, is empty, with 4 Y at 2.38 to 2.55 Å from its middle. The host's other largest moves are O by 0.48 Å and Y by 0.38 Å.", "nearest_atoms_Å": ["O 0.51 -0.07 0.78", "As -0.50 -0.35 -0.81", "Y 1.32 1.89 1.34", "Y -1.47 -0.43 1.77", "Y 1.99 -0.79 -1.01", "O -0.05 -2.14 -2.47", "Y -1.59 2.12 -1.03"]}, "Bader_charges_and_volumes_in_r²SCAN": "As -0.58 e and 23.5 Å³; O -1.31 e and 13.0 Å³", "elastic_dipole_eV": {"r²SCAN": [25.6, 16.8, 26.1, 2.6, -3.9, -4.6], "HSE06": [25.9, 17.3, 26.2, 2.7, -3.6, -4.8], "PBEsol": [23.9, 15.9, 24.7, 2.5, -3.7, -4.6]}, "relaxation_volume_Å3": {"r²SCAN": 24.6, "HSE06": 24.9, "PBEsol": 23.2}, "relaxation_volume_with_the_Fermi_level_at_the_conduction_band_Å3": {"r²SCAN": 20.2, "HSE06": 20.3, "PBEsol": 19.1}}, "hop": {"largest_moves_between_its_ends": "O by (0.1, -2.2, 0.1) Å and As by (0.1, 0.9, 0.7) Å", "barrier_eV": {"r²SCAN": 1.14, "HSE06": 1.19, "PBEsol": 1.09}, "migration_dipole_eV": {"r²SCAN": [1.9, -6.9, 2.4, 2.6, -3.9, -4.6], "HSE06": [1.9, -6.7, 2.2, 2.7, -3.6, -4.8], "PBEsol": [1.1, -6.9, 1.9, 2.5, -3.7, -4.6]}, "migration_volume_Å3": {"r²SCAN": -0.9, "HSE06": -0.9, "PBEsol": -1.4}, "slopes_of_the_barrier": {"meV_per_%_of_biaxial_strain": {"(0 0 1)": {"r²SCAN": 74, "HSE06": 70, "PBEsol": 77}, "(0 1 0)": {"r²SCAN": -112, "HSE06": -107, "PBEsol": -101}, "(1 0 0)": {"r²SCAN": 64, "HSE06": 64, "PBEsol": 61}}, "meV_per_%_of_strain_under_uniaxial_stress": {"[1 1 0]": {"r²SCAN": 85, "HSE06": 86, "PBEsol": 86}, "[1 -1 0]": {"r²SCAN": -26, "HSE06": -30, "PBEsol": -24}, "[1 0 -1]": {"r²SCAN": -91, "HSE06": -85, "PBEsol": -85}, "[1 0 1]": {"r²SCAN": 1, "HSE06": 0, "PBEsol": 4}, "[0 1 -1]": {"r²SCAN": 57, "HSE06": 58, "PBEsol": 55}, "[0 1 1]": {"r²SCAN": -5, "HSE06": -7, "PBEsol": -6}}}, "classical_rates_with_an_assumed_prefactor_of_1e13_per_s": {"at_400_°C": {"log10_of_hops_per_s": {"r²SCAN": 4.4, "HSE06": 4.1, "PBEsol": 4.8}, "factor_at_1_GPa_of_pressure": {"r²SCAN": 1.1, "HSE06": 1.1, "PBEsol": 1.2}, "range_of_the_methods_in_decades": 0.8}}}, "agreement_of_the_methods": "Each of the defect's volumes and slopes has 3 methods. Of the 12 that aren't close to zero, they agree on every sign, and their range is a median 6% of the largest size.", "series_in_r²SCAN": {"hydrostatic_pressure": {"volume_change_%": [-1.5, 0.0, 1.5], "pressure_GPa": [2.31, 0.0, -2.16], "lowest_form": {"mean_distance_from_As_to_its_2_nearest_O_Å": [2.028, 2.036, 2.044]}, "saddle": {"mean_distance_from_As_to_its_1_nearest_O_Å": [1.907, 1.91, 1.912]}, "barrier_eV": [1.129, 1.143, 1.157]}, "biaxial_strain_on_(0 0 1)_unless_another_is_named": {"strain_%": [-2.0, -1.0, 0.0, 1.0, 2.0], "stress_GPa": [-4.7, -2.29, 0.0, 2.16, 4.2], "volume_change_per_unit_strain": 0.99, "lowest_form": {"plane": ["(0 1 0)", "(0 1 0)", null, "(1 0 0)", "(1 0 0)"], "mean_distance_from_As_to_its_2_nearest_O_Å": [2.02, 2.026, 2.036, 2.038, 2.043]}, "saddle": {"plane": ["(0 0 1)", "(0 0 1)", null, "(0 1 0)", "(0 1 0)"], "mean_distance_from_As_to_its_1_nearest_O_Å": [1.92, 1.914, 1.91, 1.918, 1.922]}, "barrier_eV": [1.075, 1.115, 1.143, 1.074, 1.003]}, "uniaxial_stress_along_[1 1 0]_unless_another_is_named": {"strain_%": [-1.0, 0.0, 1.0], "stress_GPa": [-1.81, 0.0, 1.76], "volume_change_per_unit_strain": 0.4, "lowest_form": {"direction": ["[1 0 1]", null, "[0 1 -1]"], "mean_distance_from_As_to_its_2_nearest_O_Å": [2.034, 2.036, 2.044]}, "saddle": {"direction": ["[1 1 0]", null, "[1 0 -1]"], "mean_distance_from_As_to_its_1_nearest_O_Å": [1.904, 1.91, 1.908]}, "barrier_eV": [1.104, 1.143, 1.102]}}, "run_times": ["r²SCAN relaxation and search for lower states of the perfect supercell, in the DFT code (160 atoms): 117 s on 16 vCPUs (AMD EPYC).", "r²SCAN relaxation and search for lower states, in the DFT code (161 atoms): 232 s on 16 vCPUs (AMD EPYC).", "r²SCAN relaxations and searches for lower states under strain of the perfect supercell, in the DFT code, 8 runs (160 atoms): 205 to 550 s each on 16 vCPUs (AMD EPYC).", "r²SCAN relaxations and searches for lower states under strain, in the DFT code (161 atoms): 1,640 s on 16 vCPUs (AMD EPYC).", "r²SCAN saddle search and search for lower states, in the DFT code (161 atoms): 673 s on 16 vCPUs (AMD EPYC).", "r²SCAN saddle searches and searches for lower states under strain, in the DFT code (161 atoms): 2,449 s on 16 vCPUs (Intel Xeon).", "HSE06 relaxation and search for lower states of the perfect supercell, in the DFT code (160 atoms): 39 s on one H200.", "HSE06 relaxation and search for lower states, in the DFT code (161 atoms): 40 s on one H200.", "HSE06 saddle search and search for lower states, in the DFT code (161 atoms): 49 s on one H200.", "PBEsol relaxation and search for lower states of the perfect supercell, in the DFT code (160 atoms): 136 s on 8 vCPUs (AMD EPYC).", "PBEsol relaxation and search for lower states, in the DFT code (161 atoms): 195 s on 8 vCPUs (AMD EPYC).", "PBEsol saddle search and search for lower states, in the DFT code (161 atoms): 333 s on 8 vCPUs (AMD EPYC)."]}